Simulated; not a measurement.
{"formula": "ZnNiAl4O8", "space_group": "R3m", "property": "dielectric response", "method": {"name": "r²SCAN+U (U = 2.4 eV on Ni) finite displacements for the vibrations and the Born charges, by forces and Berry phases, and HSE06 perturbation theory for the electronic permittivity, at 0 K, in its magnetic order and averaged over that order's domains", "program": "dft", "known_error": "In our tests of this method on magnetic insulators in which HSE06 gave a value, most of them with a U, the electronic permittivity was typically 5% from the measured one (12 crystals, whose mean errors reached 10%), and the static one typically 7% (15, many measured at room temperature, whose mean errors reached 21%)."}, "notes": ["Perturbation theory here doesn't take r²SCAN with spin, so the electronic permittivity is HSE06's, on the same structure.", "The indices and the reflectance, at normal incidence, hold well below the gap and above the vibrations, and the polarisability is by Clausius and Mossotti's relation. A single permittivity is a mean over directions, and the single index and the reflectance follow from the mean electronic permittivity. The principal indices are listed lowest first, and the birefringence is their spread.", "Tensors have x along a and y in the plane of a and b, and a Born tensor is that of the atom at its site's listed position, with a row for each direction of the field. An element's sites are numbered in the structure's order.", "The listed frequencies are harmonic, at Γ and transverse, with each degenerate set given once. Stability away from Γ wasn't calculated.", "The static permittivity is for a cell that keeps its shape, so it leaves out any part from a piezoelectric strain.", "The remaining notes are on the crystal's structure and ground state.", "In our tests on oxides of divalent Mn or Ni, the gap in r²SCAN with a U was mostly too narrow, by up to 1.8 eV.", "r²SCAN+U can choose the wrong magnetic order, or give one to a crystal that really has none.", "With a U, an order of the d orbitals can distort a crystal far more than it really does."], "structure": {"cell": {"a": 5.697, "c": 14.111}, "sites": [["Zn", "3a", 0, 0, 0], ["Ni", "3a", 0, 0, 0.2532], ["Al", "3a", 0, 0, 0.625], ["Al", "9b", 0.1669, 0.8331, 0.4589], ["O", "3a", 0, 0, 0.3919], ["O", "3a", 0, 0, 0.861], ["O", "9b", 0.1477, 0.8523, 0.713], ["O", "9b", 0.1845, 0.8155, 0.2033]], "relaxed_in": "r²SCAN+U (U = 2.4 eV on Ni)", "starting_structure": "a calculated one, made by putting other elements into a structure from the Materials Project or the Crystallography Open Database and relaxing it with the learned potential PET-OMat"}, "values": {"static_permittivity": 8.76, "electronic_permittivity": 3.23, "ionic_permittivity": 5.53, "refractive_index": 1.8, "principal_refractive_indices": [1.792, 1.799, 1.799], "birefringence": 0.007, "reflectance_below_the_gap": 0.081, "electronic_polarisability_Å3_per_formula_unit": 13.5, "static_permittivity_tensor": [[8.78, 0, 0], [0, 8.78, 0], [0, 0, 8.73]], "electronic_permittivity_tensor": [[3.24, 0, 0], [0, 3.24, 0], [0, 0, 3.21]], "born_charges_e": [{"site": "Zn", "mean": 2.09}, {"site": "Ni", "mean": 2.06, "tensor": [[2.03, 0, 0], [0, 2.03, 0], [0, 0, 2.14]]}, {"site": "Al1", "mean": 2.94, "tensor": [[2.83, 0, 0], [0, 2.83, 0], [0, 0, 3.15]]}, {"site": "Al2", "mean": 2.95, "tensor": [[3.06, -0.14, -0.09], [-0.14, 2.9, 0.05], [-0.09, 0.05, 2.89]]}, {"site": "O1", "mean": -2.12, "tensor": [[-1.98, 0, 0], [0, -1.98, 0], [0, 0, -2.4]]}, {"site": "O2", "mean": -1.99, "tensor": [[-1.86, 0, 0], [0, -1.86, 0], [0, 0, -2.26]]}, {"site": "O3", "mean": -1.99, "tensor": [[-2.11, 0.14, 0.11], [0.14, -1.95, -0.06], [0.11, -0.06, -1.91]]}, {"site": "O4", "mean": -1.96, "tensor": [[-2.08, 0.15, 0], [0.15, -1.91, 0], [0.15, -0.08, -1.89]]}], "infrared_active_frequencies_cm-1": [194, 197, 216, 233, 259, 357, 395, 408, 466, 477, 488, 502, 515, 546, 548, 595, 645, 651, 655, 656, 670, 769, 782], "permittivity_that_each_adds": [0.04, 0.0, 0.65, 0.2, 0.0, 0.01, 0.02, 0.05, 0.34, 1.19, 1.71, 0.04, 0.11, 0.38, 0.13, 0.0, 0.14, 0.4, 0.02, 0.08, 0.01, 0.0, 0.0], "other_optical_frequencies_cm-1": [252, 359, 466], "highest_polar_longitudinal_frequency_cm-1": 837}, "ground_state": {"method": "r²SCAN+U", "program": "dft", "energy_above_hull_meV_per_atom": 31, "magnetic_order": "antiferromagnetic"}, "notes_on_the_results": {"notes": ["Of the 5.53 that the ions add to the mean permittivity, 1.71 comes from the vibration at 488 cm⁻¹ (kinetic energy 55% Al and 42% O), 1.19 from that at 477 cm⁻¹ (59% Al and 38% O) and 0.65 from that at 216 cm⁻¹ (29% Zn, 26% Ni, 25% O and 20% Al). The polar vibrations' mean frequency, weighted by what each adds and taken over inverse squares, is 391 cm⁻¹.", "The lowest optical vibration's kinetic energy is 66% Zn and 24% Ni, and the highest one's 100% O.", "For comparison, the crystal was relaxed again and calculated wholly in PBEsol, with a U of 6.2 eV on Ni. Its volume there is 0.5% larger. Its gap on the k-mesh is then 3.41 eV. That gives a mean electronic permittivity of 3.56 and a static one of 9.19, with the lowest vibration at 189 cm⁻¹. That relaxation, and any run in PBEsol with phonons or Berry phases, count in this record's times, but not in its values.", "The remaining notes are on the crystal's structure and ground state.", "The crystal's structure is within 0.1 Å of space group F-43m.", "The crystal's relaxation began in space group F-43m with 14 atoms in the primitive cell, and didn't keep that symmetry."]}, "run_times": {"this_property": ["r²SCAN+U finite-difference Γ-point phonons with their ground state (28 atoms, 32 k-points, spin-polarised): 10 min on 16 vCPUs (AMD EPYC).", "r²SCAN+U single point with Berry-phase polarisation, 51 runs (28 atoms, 48 k-points, spin-polarised): 15 s to 5.3 min each on 4 vCPUs, summing to 62 min.", "HSE06 single point (28 atoms, 15 k-points, spin-polarised): 12 min on 16 vCPUs (AMD EPYC).", "HSE06 DFPT permittivity and Born charges with their ground state (28 atoms, 15 k-points, spin-polarised): 14 min on 32 vCPUs (AMD EPYC).", "PBEsol+U single point, 2 runs (28 atoms, 32 k-points, spin-polarised): 11 to 23 s each on 4 vCPUs.", "PBEsol+U search for the lowest filling of the orbitals (28 atoms, 15 k-points, spin-polarised, light settings): 96 s on 4 vCPUs (Intel Xeon Platinum 8259CL).", "PBEsol+U relaxation, 2 runs (28 atoms, spin-polarised): 40 s (32 k-points, 7 steps) and 96 s (160 k-points, 2 steps) on 4 vCPUs (Intel Xeon 6975P-C).", "PBEsol+U single point with band energies, 4 runs (28 atoms, 160 k-points, spin-polarised): from 54 s (bands at 17 k-points) to 3.5 min (bands at 91 k-points) on 4 vCPUs (Intel Xeon), summing to 9.3 min.", "PBEsol+U DFPT Γ-point phonons, permittivity and Born charges with their ground state (28 atoms, 32 k-points, 144-point k-mesh for the field's response in a reduced basis, spin-polarised): 3.5 min on one H100 GPU.", "Together these used 18 vCPU-hours and 3.5 min of an H100."]}}